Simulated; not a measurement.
{"formula": "LaZn2Al3", "space_group": "C2/m", "property": "orbital make-up of the electronic states", "method": {"name": "r²SCAN, with Löwdin's projections of the states", "program": "our DFT code", "known_error": "In our tests on 61 crystals, our DFT code and VASP agreed within 0.05 eV on a centre and 1 point on a share nine times in ten, but another choice of orbitals often changes a share by 10 to 60% of itself, and typically moves a centre by 0.1 eV, or by 0.3 for an early metal's d and 0.7 for a metal's p."}, "notes": ["Our DFT code projects the states on free atoms' orbitals, made orthogonal by Löwdin's method, and our own script averages over energy, so counts and shares are approximate.", "A shell's centre is the mean energy of the middle 80% of its filled states, over all its element's atoms, and its marks are the means around their 10% and 90% points. Its count includes its share of the bonds, so a formally empty shell has one too.", "In our tests against measurement (in arXiv:1505.05245 and arXiv:2007.11150), r²SCAN put the d states of Zn and Cd 1.6 to 3.2 eV too high.", "Energies are from the Fermi level, and states are counted down to −12 eV, or −17 for La 5d, Zn 3d and Al 3p. A shell may have gaps between its marks, so its centre is a mean and needn't be a level. Weight in a distant band can pull a mark far out, and the centre too.", "Densities of states are of both spins, and are converged to about 5%, except beside narrow peaks and in dips. Those at the Fermi level are averaged over about 0.1 eV, so beside a steep edge they take in its tail.", "The rest of the states lies in shells that aren't named, such as most elements' outer s, or in no orbital, as between the atoms. Most metals' empty p shells aren't projected on, so their neighbours' counts and shares take in part of that weight.", "The d shell of La is wide enough to take in part of the neighbours' states, so its weight in the filled states and at the Fermi level can be too high.", "The f shell of La is empty in the free atom, so its count is mixed in from other states, and its weight in the filled states and at the Fermi level depends much on the projection."], "structure": {"cell": {"a": 15.726, "b": 4.217, "c": 7.768, "beta": 115.15}, "sites": [["La", "4i", 0.1516, 0, 0.0784], ["Zn", "4i", 0.1932, 0, 0.6869], ["Zn", "4i", 0.4825, 0, 0.8342], ["Al", "4i", 0.0367, 0, 0.3685], ["Al", "4i", 0.318, 0, 0.5533], ["Al", "4i", 0.4025, 0, 0.3123]], "relaxed_in": "r²SCAN", "starting_structure": "a calculated one from the Alexandria database"}, "values": {"filled_shells": {"La 5d": {"electrons_per_atom": 2.5, "centre_eV": -2.15, "lower_mark_eV": -5.9, "upper_mark_eV": -0.5}, "La 4f": {"electrons_per_atom": 0.2, "centre_eV": -1.47, "lower_mark_eV": -4.8, "upper_mark_eV": -0.2}, "Zn 3d": {"electrons_per_atom": 9.9, "centre_eV": -7.88, "lower_mark_eV": -8.2, "upper_mark_eV": -7.5}, "Al 3p": {"electrons_per_atom": 2.4, "centre_eV": -3.69, "lower_mark_eV": -8.1, "upper_mark_eV": -0.9}}, "states_at_the_fermi_level_per_eV_per_atom": 0.3, "mean_states_per_eV_per_atom_in_ranges_from_the_fermi_level": {"−1.5 to 0 eV": 0.37, "−0.3 to 0 eV": 0.29, "0 to 0.3 eV": 0.32, "0 to 1.5 eV": 0.48}, "shares_at_the_fermi_level_percent": {"Al 3p": 37, "La 5d": 28, "La 4f": 6, "Zn 3d": 1, "the rest": 28}, "states_at_the_fermi_level_per_eV_per_atom_of_its_element": {"La 5d": 0.51, "La 4f": 0.1, "Zn 3d": 0.011, "Al 3p": 0.23}}, "ground_state": {"method": "r²SCAN", "program": "our DFT code", "energy_above_hull_meV_per_atom": 81, "magnetic_order": "none"}, "notes_on_the_results": {"notes": ["Within 1.5 eV of the Fermi level the density of states, per eV and atom and averaged over about 0.1 eV, is highest (0.65) at the upper end of that range. Within 1.5 eV of the Fermi level it is lowest (0.28) at −0.10 eV."]}, "run_times": {"this_property": ["Our DFT code, r²SCAN single point with density of states (12 atoms, 405 k-points, 2,560-point k-mesh for the density of states): 62 s on 16 vCPUs (Intel Xeon)."]}}